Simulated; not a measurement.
{"formula": "Sc3RhGa2AlSn2", "space_group": "Amm2", "property": "orbital make-up of the electronic states", "method": {"name": "r²SCAN, with Löwdin's projections of the states", "program": "our DFT code", "known_error": "In our tests on 61 crystals, our DFT code and VASP agreed within 0.05 eV on a centre and 1 point on a share nine times in ten, but another choice of orbitals often changes a share by 10 to 60% of itself, and typically moves a centre by 0.1 eV, or by 0.3 for an early metal's d and 0.7 for a metal's p."}, "notes": ["Our DFT code projects the states on free atoms' orbitals, made orthogonal by Löwdin's method, and our own script averages over energy, so counts and shares are approximate.", "A shell's centre is the mean energy of the middle 80% of its filled states, over all its element's atoms, and its marks are the means around their 10% and 90% points. Its count includes its share of the bonds, so a formally empty shell has one too.", "Energies are from the Fermi level, and states are counted down to −12 eV, or −17 for Sc 3d, Ga 4s, Ga 4p, Al 3p, Sn 5s and Sn 5p. A shell may have gaps between its marks, so its centre is a mean and needn't be a level. Weight in a distant band can pull a mark far out, and the centre too.", "Densities of states are of both spins, and are converged to about 5%, except beside narrow peaks and in dips. Those at the Fermi level are averaged over about 0.1 eV, so beside a steep edge they take in its tail.", "The rest of the states lies in shells that aren't named, such as most elements' outer s, or in no orbital, as between the atoms. Most metals' empty p shells aren't projected on, so their neighbours' counts and shares take in part of that weight.", "The d shell of Sc is wide enough to take in part of the neighbours' states, so its weight in the filled states and at the Fermi level can be too high.", "These states are calculated without spin–orbit coupling, which would split Sn 5p."], "values": {"filled_shells": {"Sc 3d": {"electrons_per_atom": 1.9, "centre_eV": -2.17, "lower_mark_eV": -5.9, "upper_mark_eV": -0.4}, "Rh 4d": {"electrons_per_atom": 8.4, "centre_eV": -3.19, "lower_mark_eV": -4.7, "upper_mark_eV": -2.0}, "Ga 4s": {"electrons_per_atom": 1.1, "centre_eV": -7.25, "lower_mark_eV": -10.1, "upper_mark_eV": -2.6}, "Ga 4p": {"electrons_per_atom": 2.3, "centre_eV": -3.81, "lower_mark_eV": -8.4, "upper_mark_eV": -1.1}, "Al 3p": {"electrons_per_atom": 2.2, "centre_eV": -3.93, "lower_mark_eV": -8.7, "upper_mark_eV": -1.1}, "Sn 5s": {"electrons_per_atom": 1.3, "centre_eV": -8.35, "lower_mark_eV": -10.2, "upper_mark_eV": -4.3}, "Sn 5p": {"electrons_per_atom": 3.1, "centre_eV": -3.24, "lower_mark_eV": -6.7, "upper_mark_eV": -1.3}}, "states_at_the_fermi_level_per_eV_per_atom": 0.29, "mean_states_per_eV_per_atom_in_ranges_from_the_fermi_level": {"−1.5 to 0 eV": 0.39, "−0.3 to 0 eV": 0.27, "0 to 0.3 eV": 0.4, "0 to 1.5 eV": 0.65}, "shares_at_the_fermi_level_percent": {"Sc 3d": 63, "Ga 4p": 10, "Rh 4d": 8, "Sn 5p": 7, "Al 3p": 4, "Ga 4s": 2, "Sn 5s": 1, "the rest": 6}, "states_at_the_fermi_level_per_eV_per_atom_of_its_element": {"Sc 3d": 0.55, "Rh 4d": 0.21, "Ga 4s": 0.021, "Ga 4p": 0.13, "Al 3p": 0.11, "Sn 5s": 0.009, "Sn 5p": 0.086}}, "structure": {"cell": {"a": 4.15, "b": 12.146, "c": 6.924}, "sites": [["Sc", "2a", 0, 0, 0], ["Sc", "4d", 0, 0.1956, 0.4155], ["Rh", "2a", 0, 0, 0.6054], ["Ga", "4e", 0.5, 0.1145, 0.721], ["Al", "2b", 0.5, 0, 0.3858], ["Sn", "4e", 0.5, 0.1657, 0.1099]], "relaxed_in": "r²SCAN", "starting_structure": "a calculated one from the Open Quantum Materials Database"}, "ground_state": {"method": "r²SCAN", "program": "our DFT code", "energy_above_hull_meV_per_atom": 60, "magnetic_order": "none"}, "notes_on_the_results": {"notes": ["Within 1.5 eV of the Fermi level the density of states, per eV and atom and averaged over about 0.1 eV, is highest (0.89) at +0.60 eV. Within 1.5 eV of the Fermi level it is lowest (0.22) at −0.60 eV."]}, "run_times": {"this_property": ["Our DFT code, r²SCAN single point with density of states (9 atoms, 324 k-points, 1,936-point k-mesh for the density of states): 1.7 min on 16 vCPUs (Intel Xeon)."]}}